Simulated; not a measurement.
{"material": "amorphous Ta₄₀Ge₃₂W₂₈ oxide", "family": "optical oxide films and glasses", "design": {"base": "Ge", "second": "W", "second_percent": 28, "third": "Ta", "third_percent": 40, "fourth": null, "fourth_percent": 0}, "nominal_atomic_percent": {"Ge": 9.2, "O": 71.26, "Ta": 11.49, "W": 8.05}, "method": "One cell of this glass, which learned potentials quenched from the melt and DFT then relaxed. One cell's values scatter about the glass's. Springs kept the hot anions from pairing. So fast a quench leaves more disorder than a real glass has, and the composition may really crystallise or unmix. VASP then calculated the cells in r²SCAN+rVV10 at one k-point, without spin. A cell counts as relaxed if no force is over 0.15 eV/Å. A learned potential proposes how the ions follow a strain or a field, and directions in which it slides are pinned. That can leave one cell's modulus a fifth too high. The moduli are Voigt's averages, an upper bound. Neighbours are counted within 1.32 times the cation's usual distance to its three nearest anions, and their means are over the cations. The mean bond length averages each kind of bond's median. The formation energy is from the elements' crystals and molecules, whose runs had their own cutoff and k-meshes, with no correction. The electrons' responses are plain r²SCAN's. The spectrum is of independent electrons on a finer mesh, with the empty bands raised by HSE06's shift. Tauc's line is fitted where α is 30,000 to 200,000 per cm, and no gap is given where it ends well below the cells' lowest transitions. The index is at 633 nm, from ε∞ in a finite field, with that spectrum's dispersion.", "check_against_measurements": {"summary": "Against measurements on dense films and bulk glasses of oxides and oxynitrides, this method's mean error, and its root-mean-square error in a change, were: density 1% low and 5% (45 cases); Young's modulus 18% low and 21% (29 cases); index 1% high and 3% (34 cases); dielectric constant κ 3% low and 37% (76 cases); Tauc gap 13% low and 23% (31 cases, and 1 with no value). Over amorphous materials of all sorts, they were 1% high and 2% for 50 bond lengths, and 1% high and 13% for 53 coordination numbers. No formation energy or thermal conductivity was compared.", "properties": {"density": {"bar": "met", "least_change_taken_as_resolved": "12%"}, "Young's modulus": {"bar": "missed, with an error in a change of 21% (23% among films), against a bar of 11% and 64% for predicting no change", "least_change_taken_as_resolved": "26%"}, "refractive index": {"bar": "missed, with an error in a change of 4.1% among films, against a bar of 3.5% and 19% for predicting no change", "least_change_taken_as_resolved": "7%"}, "dielectric constant κ": {"bar": "missed, with an error in a change of 37% (45% among films), against a bar of 15% and 90% for predicting no change", "least_change_taken_as_resolved": "57%"}, "Tauc gap": {"bar": "missed, with an error in a change of 23%, against a bar of 9% and 39% for predicting no change", "least_change_taken_as_resolved": "26%"}, "mean bond length": {"bar": "missed, with an error in a change of 2.7% among films, against a bar of 2% and 22% for predicting no change", "least_change_taken_as_resolved": "4%"}, "mean coordination number": {"bar": "missed, with an error in a change of 13% (15% among films), against a bar of 10% and 69% for predicting no change", "least_change_taken_as_resolved": "17%"}}}, "atoms_in_the_cell": {"Ge": 9, "O": 72, "Ta": 12, "W": 8}, "density_g_per_cm3": 6.063, "youngs_modulus_gpa": 61.585, "mean_coordination": 5.0, "mean_bond_length_angstrom": 1.88, "formation_energy_ev_per_atom": -2.412, "bulk_modulus_gpa": 48.856, "shear_modulus_gpa": 23.872, "failures": [], "structure_from_the_learned_potential": {"cubic_cell_side_angstrom": 11.565, "positions_angstrom": {"Ge": [[4.601, 6.555, 1.528], [1.665, 10.002, 2.613], [6.836, 6.256, 11.091], [0.612, 3.912, 0.658], [0.053, 0.643, 1.44], [5.304, 10.807, 6.321], [5.283, 7.442, 6.479], [10.98, 0.127, 6.9], [0.076, 3.209, 7.103]], "O": [[4.021, 6.592, 5.66], [3.142, 4.903, 9.257], [2.119, 9.707, 6.017], [8.234, 3.145, 6.432], [8.478, 6.184, 10.627], [8.148, 9.148, 6.355], [10.566, 4.245, 11.282], [6.293, 6.231, 1.196], [10.706, 6.5, 9.101], [2.046, 7.169, 2.599], [9.34, 8.759, 8.564], [0.986, 0.321, 0.01], [1.491, 7.186, 5.205], [6.082, 7.749, 10.652], [9.174, 3.589, 3.674], [8.273, 5.363, 7.952], [0.89, 7.853, 10.528], [4.109, 2.778, 11.51], [4.107, 1.763, 2.852], [6.805, 11.344, 6.995], [11.535, 4.524, 2.469], [7.981, 10.572, 9.988], [0.029, 4.186, 5.601], [11.195, 7.734, 1.458], [8.929, 5.722, 5.421], [4.562, 2.947, 8.725], [1.108, 0.098, 2.721], [8.914, 6.214, 1.693], [10.463, 7.755, 5.885], [0.587, 8.803, 7.703], [5.85, 4.574, 7.007], [8.927, 8.232, 3.593], [4.517, 7.029, 3.191], [6.857, 6.87, 5.912], [4.255, 9.989, 10.57], [3.582, 11.509, 1.189], [10.654, 3.913, 8.327], [11.447, 2.045, 3.716], [2.627, 4.833, 4.052], [3.005, 1.07, 9.954], [10.727, 9.844, 10.439], [9.521, 11.412, 7.828], [5.771, 3.471, 2.146], [3.811, 4.973, 1.543], [6.847, 4.363, 4.456], [5.957, 4.98, 10.246], [7.074, 1.64, 3.74], [8.206, 2.906, 1.391], [0.548, 9.145, 3.648], [5.152, 9.099, 5.93], [10.912, 1.787, 6.421], [1.004, 11.544, 7.651], [9.454, 0.967, 10.916], [10.182, 11.184, 1.442], [5.119, 6.858, 8.182], [8.687, 8.972, 0.716], [5.934, 10.913, 2.363], [1.261, 5.564, 0.474], [1.388, 3.255, 10.695], [1.793, 9.439, 0.966], [3.359, 8.692, 8.276], [4.841, 0.011, 4.809], [8.478, 3.48, 10.072], [1.872, 10.223, 9.585], [11.013, 10.491, 5.661], [2.002, 3.065, 1.639], [3.561, 7.329, 0.32], [1.651, 2.896, 7.822], [6.224, 9.378, 8.461], [3.892, 11.179, 7.436], [11.082, 2.311, 1.078], [3.277, 10.029, 3.326]], "Ta": [[9.469, 5.042, 9.332], [9.354, 2.731, 11.525], [1.618, 7.371, 0.63], [4.928, 8.65, 9.485], [8.667, 7.65, 5.398], [8.073, 10.2, 8.05], [0.45, 8.828, 5.507], [2.684, 2.923, 9.415], [4.929, 4.78, 8.709], [11.106, 8.321, 9.175], [9.349, 10.627, 11.291], [2.68, 11.176, 11.082]], "W": [[2.371, 10.215, 7.78], [7.275, 3.182, 3.084], [9.482, 7.804, 1.868], [10.95, 3.65, 3.914], [7.544, 4.679, 6.238], [2.866, 6.518, 4.158], [4.441, 11.468, 2.949], [3.811, 3.164, 1.591]]}}, "structure_relaxed_by_dft": {"cubic_cell_side_angstrom": 11.427, "positions_angstrom": {"Ge": [[4.586, 6.397, 1.583], [1.626, 9.767, 2.603], [6.807, 6.236, 11.006], [0.617, 3.754, 0.334], [0.078, 0.869, 1.768], [5.243, 10.679, 6.216], [5.221, 7.315, 6.409], [10.724, 0.222, 6.751], [0.194, 3.216, 6.952]], "O": [[3.932, 6.387, 5.719], [3.124, 4.742, 9.07], [2.047, 9.779, 5.834], [8.192, 3.044, 6.474], [8.447, 6.195, 10.529], [7.979, 8.874, 6.552], [10.453, 4.292, 10.906], [6.283, 6.168, 1.257], [10.559, 6.731, 9.038], [2.046, 7.079, 2.633], [9.664, 9.169, 8.371], [0.934, 0.447, 0.237], [1.472, 7.091, 5.204], [6.079, 7.741, 10.549], [9.018, 3.325, 3.717], [8.265, 5.465, 7.754], [1.095, 7.601, 10.372], [3.941, 2.616, 11.247], [3.995, 1.676, 2.762], [6.774, 11.259, 6.776], [11.19, 4.704, 2.7], [7.992, 10.356, 9.945], [0.144, 4.198, 5.474], [11.079, 7.546, 1.405], [8.854, 5.562, 5.226], [4.656, 2.817, 8.651], [1.242, 0.017, 2.83], [8.761, 6.103, 1.827], [10.359, 7.565, 6.025], [0.788, 8.677, 7.509], [5.808, 4.508, 6.943], [8.961, 8.166, 3.718], [4.505, 6.793, 3.27], [6.743, 6.707, 5.76], [3.988, 9.77, 10.49], [3.47, 11.318, 1.098], [10.694, 4.031, 8.152], [11.393, 1.982, 3.321], [2.549, 4.667, 4.01], [2.818, 0.802, 9.64], [10.612, 9.653, 10.698], [9.239, 0.226, 7.672], [5.618, 3.395, 2.049], [3.726, 4.854, 1.442], [6.717, 4.199, 4.434], [5.872, 4.96, 10.222], [6.937, 1.515, 3.527], [8.07, 3.099, 1.303], [0.438, 8.955, 3.597], [5.078, 8.957, 5.849], [10.853, 1.856, 6.129], [0.865, 0.038, 7.569], [9.167, 0.983, 10.851], [10.058, 11.257, 1.609], [5.112, 6.822, 8.148], [8.513, 8.883, 0.95], [5.857, 10.703, 2.207], [1.236, 5.374, 0.519], [1.359, 3.069, 10.326], [1.679, 9.282, 0.905], [3.326, 8.713, 8.129], [4.75, 11.365, 4.665], [8.374, 3.565, 9.767], [1.476, 9.952, 9.456], [10.731, 10.325, 5.634], [1.879, 2.989, 1.535], [3.573, 7.217, 0.387], [1.781, 2.762, 7.551], [6.085, 9.541, 8.449], [3.814, 11.138, 7.255], [10.874, 2.449, 0.918], [3.309, 9.681, 3.156]], "Ta": [[9.503, 5.151, 9.19], [9.158, 2.789, 11.265], [1.633, 7.181, 0.663], [4.867, 8.587, 9.385], [8.583, 7.48, 5.461], [8.014, 10.21, 7.999], [0.385, 8.692, 5.485], [2.776, 2.678, 9.179], [4.92, 4.7, 8.642], [11.256, 8.509, 9.164], [9.206, 10.525, 11.416], [2.408, 10.909, 10.987]], "W": [[2.273, 10.171, 7.615], [7.129, 3.115, 2.995], [9.407, 7.67, 1.977], [10.782, 3.547, 3.899], [7.512, 4.575, 6.184], [2.825, 6.348, 4.178], [4.358, 11.219, 2.828], [3.704, 3.035, 1.492]]}}, "run_times": ["melt and quench on the learned potential PET-MAD-S 1.6 (with VASP's single points, to correct its pressure), 6 runs (97 to 101 atoms): 8,297 to 16,114 s each on 4 vCPUs (AMD EPYC).", "r²SCAN+rVV10 relaxation in VASP, 6 runs (97 to 101 atoms): 1,076 to 2,861 s each on 16 vCPUs (AMD EPYC, Intel Xeon).", "r²SCAN response to a field in VASP, 4 runs (97 to 101 atoms): 2,425 to 4,996 s each on 16 vCPUs (AMD EPYC, Intel Xeon).", "r²SCAN+rVV10 force constants in VASP, 4 runs (97 to 101 atoms): 1,440 to 3,104 s each on 16 vCPUs (AMD EPYC, Intel Xeon).", "r²SCAN+rVV10 elastic constants in VASP, 5 runs (101 atoms): 1,827 to 4,328 s each on 16 vCPUs (AMD EPYC, Intel Xeon).", "HSE06 levels in VASP, 4 runs (97 to 101 atoms): 291 to 429 s each on 16 vCPUs (AMD EPYC, Intel Xeon).", "r²SCAN optical spectrum in VASP, 4 runs (97 to 101 atoms): 677 to 1,392 s each on 16 vCPUs (AMD EPYC, Intel Xeon).", "r²SCAN response to a field in VASP (again, by damped steps, as the Born charges had missed their sum rule), 2 runs (97 to 101 atoms): 3,549 to 6,529 s each on 16 vCPUs (AMD EPYC).", "r²SCAN+rVV10 elastic constants in VASP, with no result: 1,740 s on 16 vCPUs (Intel Xeon)."]}